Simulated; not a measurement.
{"formula": "C7H9BO3", "space_group": "P2_1/c", "property": "orbital make-up of the electronic states", "method": {"name": "r²SCAN+rVV10, with Löwdin's projections of the states", "program": "our DFT code", "known_error": "In our tests on 61 crystals, our DFT code and VASP agreed within 0.05 eV on a centre and 1 point on a share nine times in ten, but another choice of orbitals often changes a share by 10 to 60% of itself, and typically moves a centre by 0.1 eV, or by 0.3 for an early metal's d and 0.7 for a metal's p."}, "notes": ["Our DFT code projects the states on free atoms' orbitals, made orthogonal by Löwdin's method, and our own script averages over energy, so counts and shares are approximate.", "A shell's centre is the mean energy of the middle 80% of its filled states, over all its element's atoms, and its marks are the means around their 10% and 90% points. Its count includes its share of the bonds, so a formally empty shell has one too.", "What a shell has below the lowest energy that is counted, as in the 2s bands of N, O and F, is left out, so its count can be short.", "Energies are from the valence-band top, and states are counted down to −12 eV. A shell may have gaps between its marks, so its centre is a mean and needn't be a level. Weight in a distant band can pull a mark far out, and the centre too.", "The shares of the highest filled and the lowest empty state are means over any states that are degenerate with them. Those within 0.3 eV can differ, since a flatter band nearby can outweigh that state.", "The rest of the states lies in shells that aren't named, such as most elements' outer s, or in no orbital, as between the atoms.", "The remaining notes are on the crystal's structure and ground state.", "In a crystal of molecules, the gap in r²SCAN+rVV10 was typically 35 to 45% narrower than by G₀W₀ in our tests."], "caution": "The crystal's structure or ground state is in some doubt; see the notes after the results.", "values": {"filled_shells": {"C 2p": {"electrons_per_atom": 2.8, "centre_eV": -4.58, "lower_mark_eV": -9.0, "upper_mark_eV": -0.8}, "H 1s": {"electrons_per_atom": 0.6, "centre_eV": -5.71, "lower_mark_eV": -9.3, "upper_mark_eV": -2.6}, "B 2p": {"electrons_per_atom": 1.3, "centre_eV": -5.28, "lower_mark_eV": -8.6, "upper_mark_eV": -2.4}, "O 2p": {"electrons_per_atom": 4.7, "centre_eV": -4.67, "lower_mark_eV": -8.6, "upper_mark_eV": -2.1}}, "shares_within_0.3_eV_of_the_valence_band_top_percent": {"C 2p": 68, "O 2p": 27, "H 1s": 3, "B 2p": 1, "the rest": 1}, "shares_within_0.3_eV_of_the_conduction_band_bottom_percent": {"C 2p": 77, "B 2p": 10, "O 2p": 6, "H 1s": 1, "the rest": 6}, "shares_of_the_highest_filled_state_percent": {"C 2p": 69, "O 2p": 26, "H 1s": 3, "B 2p": 1, "the rest": 1}, "shares_of_the_lowest_empty_state_percent": {"C 2p": 87, "B 2p": 3, "O 2p": 1, "H 1s": 1, "the rest": 8}}, "structure": {"cell": {"a": 10.546, "b": 4.973, "c": 14.004, "beta": 113.33}, "sites": [["C", "4e", 0.0346, 0.2493, 0.102], ["C", "4e", 0.157, 0.2154, 0.3179], ["C", "4e", 0.1843, 0.0267, 0.2546], ["C", "4e", 0.2225, 0.1912, 0.4253], ["C", "4e", 0.275, 0.6856, 0.7999], ["C", "4e", 0.3132, 0.5199, 0.9727], ["C", "4e", 0.3372, 0.7076, 0.9068], ["H", "4e", -0.0015, 0.2208, 0.0184], ["H", "4e", 0.0535, 0.7461, 0.3756], ["H", "4e", 0.0874, 0.0569, 0.6238], ["H", "4e", 0.0871, 0.119, 0.7842], ["H", "4e", 0.2009, 0.1575, 0.9729], ["H", "4e", 0.2948, 0.6677, 0.2503], ["H", "4e", 0.3788, 0.1665, 0.1301], ["H", "4e", 0.4067, 0.6251, 0.4402], ["H", "4e", 0.4949, 0.6983, 0.7074], ["B", "4e", 0.3858, 0.5531, 0.0926], ["O", "4e", 0.1269, 0.0326, 0.149], ["O", "4e", 0.397, 0.1544, 0.6608], ["O", "4e", 0.4374, 0.7004, 0.6325]], "relaxed_in": "r²SCAN+rVV10", "starting_structure": "a measured one from the Crystallography Open Database"}, "ground_state": {"method": "r²SCAN+rVV10", "program": "our DFT code", "energy_above_hull_meV_per_atom": 189, "magnetic_order": "none"}, "notes_on_the_results": {"notes": ["The remaining notes are on the crystal's structure and ground state.", "Its volume ends 9% smaller and its cell's a ends 6% shorter than in the measured structure from which it began. The calculation leaves out thermal and zero-point expansion."]}, "run_times": {"this_property": ["Our DFT code, r²SCAN+rVV10 single point with density of states (80 atoms, 45 k-points, 330-point k-mesh for the density of states): 2.9 min on 16 vCPUs (Intel Xeon)."]}}